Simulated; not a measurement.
{"formula": "Sr2GaSi2", "space_group": "C2/m", "property": "relaxed structure and formation energy", "method": {"name": "r²SCAN", "program": "dft", "known_error": "On alloys and other crystals with few anions or none in our tests, it missed measured formation enthalpies by 0.05 eV per atom and volumes by 1.5% on average. Its competing phases and elements may have used any of our builds. Put on one zero, their energies agreed within 0.13 meV per atom in nine of ten, but about one magnetic run in fifty ended in another state."}, "notes": ["The hull is built from a list of measured and predicted phases of these elements, in the same method. Most of those were relaxed by a learned potential and then loosely by DFT, which in a few left the potential's cell as it was.", "The states at the Fermi level are averaged over about 0.1 eV.", "A label such as Sr1 counts that element's sites, in the structure's order.", "The formation energy is relative to fcc Sr (ferromagnetic in r²SCAN, unlike the real metal; the moments lower that metal by about 8 meV per Sr atom), α-Ga and diamond Si.", "Our list of phases has no other structure of this formula, so none was compared."], "values": {"formation_energy_eV_per_atom": -0.48, "energy_above_hull_meV_per_atom": 70, "cohesive_energy_eV_per_atom": 3.63, "band_gap_eV": 0.0, "states_at_fermi_level_per_eV_per_atom": 0.36, "unenhanced_sommerfeld_coefficient_mJ_per_K2_per_mol_of_atoms": 0.84, "density_g_per_cm3": 3.9, "volume_Å3_per_atom": 25.62, "magnetic_order": "none", "dimensions_of_bonding": 3, "is_polar": false, "nearest_neighbours_Å": {"Si–Si": 2.33, "Ga–Si": 2.48, "Sr–Si": 3.14}, "neighbours": {"Sr1": "6 Si at 3.14 to 3.51 Å, 2 Ga at 3.22 Å and 5 Sr (2 at 3.77, 1 at 3.86 and 2 at 4.13 Å)", "Sr2": "7 Si at 3.24 to 3.57 Å, 4 Ga (1 at 3.34, 1 at 3.39 and 2 at 3.41 Å) and 2 Sr at 4.13 Å", "Ga": "3 Si (1 at 2.48 and 2 at 2.52 Å) and 6 Sr at 3.22 to 3.41 Å", "Si1": "1 Si at 2.33 Å, 2 Ga at 2.52 Å and 6 Sr at 3.20 to 3.57 Å", "Si2": "1 Ga at 2.48 Å, 1 Si at 2.52 Å (Ga–Si–Si 111°) and 7 Sr at 3.14 to 3.51 Å"}, "lowest_mixture_of_other_formulas": [{"formula": "SrGaSi", "space_group": "P-6m2", "share_of_atoms": 0.6, "formation_energy_eV_per_atom": -0.552, "structure_is_from": "the Materials Project"}, {"formula": "SrSi", "space_group": "Cmcm", "share_of_atoms": 0.4, "formation_energy_eV_per_atom": -0.547, "structure_is_from": "the Materials Project"}], "energy_above_that_mixture_meV_per_atom": 70}, "structure": {"cell": {"a": 11.762, "b": 4.431, "c": 10.796, "beta": 114.38}, "sites": [["Sr", "4i", 0.1105, 0, 0.4085], ["Sr", "4i", 0.2811, 0, 0.8475], ["Ga", "4i", 0.4505, 0, 0.1889], ["Si", "4i", 0.0379, 0, 0.9159], ["Si", "4i", 0.4017, 0, 0.3913]], "relaxed_in": "r²SCAN", "before_relaxation": {"source": "a calculated one from the Alexandria database", "space_group": "C2/m", "cell": {"a": 11.794, "b": 4.476, "c": 10.825, "beta": 114.8}, "sites": [["Sr", "4i", 0.1103, 0, 0.4087], ["Sr", "4i", 0.2803, 0, 0.8453], ["Ga", "4i", 0.4518, 0, 0.1895], ["Si", "4i", 0.0408, 0, 0.9181], ["Si", "4i", 0.4008, 0, 0.392]]}}, "notes_on_the_results": {"notes": ["DFT reaches this structure both by itself and after a learned potential has taken the relaxation's first steps. No distortion of lower symmetry was looked for, except any that an order of spins or orbitals brings, so the crystal may be unstable against one.", "No moments survive from a start with parallel spins."]}, "run_times": {"relaxation_and_ground_state": ["The learned potential PET-MAD, first guess at the structure, which DFT may not use (10 atoms): 16 s on 4 vCPUs (AMD EPYC).", "r²SCAN single point, 3 runs (10 atoms): from 8 s (128 k-points, light settings) to 17 s (50 k-points, spin-polarised) on 4 vCPUs (AMD EPYC), summing to 41 s.", "r²SCAN single point, 2 runs (10 atoms): 8 s (400 k-points) and 8 s (128 k-points, spin-polarised, light settings) on 16 vCPUs (AMD EPYC).", "r²SCAN relaxation, 3 runs (10 atoms): from 8 s (64 k-points, 5 steps) to 18 s (180 k-points, 10 steps) on 16 vCPUs (AMD EPYC), summing to 43 s.", "r²SCAN single point with band energies (10 atoms, 200 k-points, bands at 282 k-points): 15 s on 16 vCPUs (AMD EPYC).", "Together these used 24 vCPU-minutes."]}}